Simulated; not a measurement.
{"formula": "Pb4Zr3TiO12", "space_group": "I4mm", "property": "point defect", "of": {"defect": "O vacancy", "site": ["O", "8d", 0.2405, 0, 0.8204]}, "method": {"name": "DD-RSH-CAM supercell at one k-point, with the atoms relaxed from where r²SCAN left them after a search in PBEsol, and corrected for its size", "program": "VASP 6.6.1, with our DFT code for the band gap and the permittivities, and pydefect 0.10.1 for the correction", "known_error": "Seven anion vacancies' levels were 0.2 eV from measured ones on average; those tests had no relaxation in the hybrid."}, "notes": ["An element's sites are numbered in the order in which the structure lists them.", "The remaining notes are on the crystal's structure and ground state.", "The gap in r²SCAN is typically 20 to 30% too narrow, by our tests.", "With spin–orbit coupling a gap in r²SCAN is usually too narrow, so it needn't be nearer the real one than the gap without."], "caution": "Some of these results are doubtful; see the notes after them.", "structure": {"cell": {"a": 8.148, "c": 8.56}, "sites": [["Pb", "8c", 0.2385, 0.2385, 0], ["Zr", "2a", 0, 0, 0.2901], ["Zr", "4b", 0, 0.5, 0.2836], ["Ti", "2a", 0, 0, 0.774], ["O", "2a", 0, 0, 0.0598], ["O", "2a", 0, 0, 0.57], ["O", "4b", 0, 0.5, 0.0535], ["O", "8d", 0.2405, 0, 0.8204], ["O", "8d", 0.2511, 0, 0.3276]], "relaxed_in": "r²SCAN", "starting_structure": "an ordered model of a disordered alloy, made by putting other elements into a structure from the Materials Project or the Crystallography Open Database and relaxing it with the learned potential PET-OMat"}, "values": {"stable_charges": null, "transition_levels": null}, "ground_state": {"method": "r²SCAN", "program": "our DFT code", "energy_above_hull_meV_per_atom": 40, "magnetic_order": "none"}, "notes_on_the_results": {"notes": ["The perfect crystal gains by a distortion that a defect or a carrier set off in the larger supercell, so it is probably unstable at 0 K, and these numbers are for the undistorted form.", "Charges from +2 to 0 were calculated, in a supercell of 80 atoms whose images lie 11.5 Å apart. There, at one mean-value k-point, away from Γ, VASP relaxed 36 defect structures with PBEsol, and then, with r²SCAN, the best at each charge that the defect held. A relaxation stops, often at its first step in the second functional, once it is predicted to gain under 4 meV more in the first or 8 meV in the second, and that gain is counted. One that runs out of steps may have up to 50 meV left. The size correction (after Kumagai and Oba) uses a static permittivity taken as 22 to over 200 by axis. In our DFT code's perturbation theory with r²SCAN a polar vibration is imaginary, at 60i cm⁻¹, so the crystal has no static permittivity of its own, and that vibration is taken as real and very soft. Each of three sites of O had its own search through the charges. The numbers here are for the site O4, on which the defect costs least in r²SCAN, to within 0.1 eV, in mid-gap. Of the five sites that O has, only three were calculated.", "VASP then relaxed the perfect cell and four of the defect's structures in DD-RSH-CAM, on the same lattice. The perfect cell's atoms moved by up to 0.04 Å, which gained 0.18 eV, and the defect's structures were given the same moves beforehand. The valence-band top is the perfect cell's highest level, moved by r²SCAN's step from its k-point to the true top. The gap of 3.70 eV is DD-RSH-CAM's by our DFT code on r²SCAN's structure, less the 0.03 eV by which relaxing narrowed it at the cell's k-point. These values leave out spin–orbit coupling, which narrows the ground state's gap by 0.27 eV. DD-RSH-CAM's share of exact exchange falls from 100% at short range to 18% at long range, which is the inverse of the crystal's electronic permittivity, and is half way between at 0.4 Å. Where a band edge is made of d levels whose shell isn't full, DD-RSH-CAM's gap can be far too wide: by 1 to 3 eV in the monoxides from MnO to NiO (Liu et al., 2020, J. Phys.: Condens. Matter 32, 015502). In our tests it is 0.7 eV too wide in TiO₂, whose shell is empty, and in LiCoO₂, whose cobalt has no moment, it is 6.5 eV where HSE06 gives 4.2.", "With r²SCAN, VASP also ran the states that are stable or nearly so in a larger supercell, of 160 atoms whose images lie 14.4 Å apart, but at a charge of +2, a distortion arises there by which the perfect crystal itself gains 0.27 eV. So they all keep the first cell's energies, of which that state's is less sure than usual.", "Its levels in DD-RSH-CAM aren't settled, since the perfect crystal itself gains 0.32 eV in that hybrid, on r²SCAN's lattice, by the distortion that the defect sets off.", "Counting from the valence-band top, the study from r²SCAN's energies, in HSE06's gap of 3.3 eV, has (+2/0) at 2.67 eV. That puts (+2/0) 0.61 eV below HSE06's conduction-band bottom.", "These further numbers aren't settled. By DD-RSH-CAM's own states, at +2, +1 and 0, (+2/0) lies 0.65 eV below the conduction-band bottom, and the metastable (+2/+1) lies 0.47 eV below the conduction-band bottom.", "The remaining notes are on the crystal's structure and ground state.", "Another structure of this formula, one from the Materials Project in space group Pm, lies 9 meV per atom below the crystal."]}, "run_times": {"this_property": ["Our DFT code, r²SCAN DFPT permittivity and Born charges with their ground state (20 atoms, 4×4×4 k-mesh, further k-points of its own for the field's response): 22 s on 16 vCPUs (AMD EPYC).", "Our DFT code, RPA@r²SCAN dielectric matrix at one q-point with its ground state (20 atoms, 2 k-points, 1,185 empty bands, 150 eV screening cutoff): 28 s on 16 vCPUs (AMD EPYC).", "Our DFT code, DD-RSH-CAM single point (20 atoms, 32 k-points): 50 s on 16 vCPUs (AMD EPYC).", "Our DFT code, DD-RSH-CAM's screened stand-in single point with band energies (20 atoms, 32 k-points, bands at 1 k-point): 71 s on 16 vCPUs (Intel Xeon).", "Our DFT code, r²SCAN single point (20 atoms, 32 k-points): 7 s on 4 vCPUs (AMD EPYC).", "Our DFT code, HSE06 single point with band energies (20 atoms, 32 k-points, bands at 1 k-point): 68 s on 16 vCPUs (AMD EPYC).", "Our DFT code, r²SCAN single point with band energies (20 atoms, 4×4×4 k-mesh, bands at 4 k-points): 10 s on 4 vCPUs (AMD EPYC).", "Our DFT code, r²SCAN DFPT Γ-point phonons, permittivity and Born charges with their ground state (20 atoms, 4×4×4 k-mesh, further k-points of its own for the field's response): 80 s on 16 vCPUs (AMD EPYC).", "pydefect, finite-size charge corrections, 61 runs: 2 to 9 s each on 4 vCPUs, summing to 3.2 min.", "Its runs, timed or not, include those on the perfect crystal, and the semilocal search for the defect's structures."]}}